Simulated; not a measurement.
{"formula": "NbWIr2", "space_group": "P4/mmm", "property": "Mössbauer parameters", "of": {"nucleus": "193Ir"}, "method": {"name": "r²SCAN", "program": "dft", "known_error": "These runs use's own PAW data, which differ from the ground state's."}, "notes": ["Spin–orbit coupling is left out, which can move the gradients at and beside W and Ir. In our tests it moved some heavy elements' by next to nothing, and Bi's in Bi₂Se₃ by over half."], "values": {"sites": {"Ir": {"isomer_shift_mm_per_s": 0.94, "quadrupole_splitting_mm_per_s": 0.2, "Vzz_1e21_V_per_m2": 1.31, "asymmetry": 0.18, "Vzz_axis": "at right angles to c"}}}, "structure": {"cell": {"a": 3.968, "c": 3.896}, "sites": [["Nb", "1a", 0, 0, 0], ["W", "1c", 0.5, 0.5, 0], ["Ir", "2e", 0, 0.5, 0.5]], "relaxed_in": "r²SCAN", "starting_structure": "a calculated one from the Alexandria database"}, "ground_state": {"method": "r²SCAN", "program": "dft", "energy_above_hull_meV_per_atom": 56, "magnetic_order": "none"}, "notes_on_the_results": {"notes": ["The parameters are for atoms at rest. Velocities are for the γ ray of 73 keV. The splitting has the sign of eQVzz, for the ground level's tabulated quadrupole moment Q of +751 mb (Stone, IAEA, INDC(NDS)-0833, 2021).", "By Löwdin's projections in the DFT code, Ir's d orbitals hold 7.89 electrons, and dxy + dx²−y² − (dxz + dyz)/2 − dz² is −0.04, with z along the axis of Vzz. These counts move charge from anions to cations, so they compare only between sites with like neighbours, and to about 0.03 electron. A positive imbalance makes Vzz more positive, but uneven p orbitals, which aren't counted, often outweigh it.", "The isomer shift is against Ir metal, from the density at the nucleus by a straight line that is fitted to the measured shifts of 7 sites. So few sites make the known error itself unsure, and five of them are complex ions, which we calculated in salts of our own choice."]}, "run_times": {"this_property": ["r²SCAN single point with electric field gradients (4 atoms, 15,680 k-points): 49 s on 4 vCPUs (Intel Xeon).", "r²SCAN single point with electric field gradients on a coarser k-mesh as a check (4 atoms, 6,300 k-points): 65 s on 4 vCPUs (Intel Xeon).", "r²SCAN single point (4 atoms, 3,528 k-points): 12 s on 4 vCPUs (AMD EPYC).", "Together these used 8.4 vCPU-minutes."]}}